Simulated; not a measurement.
{"formula": "CdCl2", "space_group": "R-3m", "property": "the optical frequencies, with the atoms that move in each", "method": {"name": "lattice dynamics at Γ, starting from the crystal as relaxed in r²SCAN-L", "program": "VASP 6.6.1", "run_in": "r²SCAN-L", "as_run": ["VASP calculated the vibrations at Γ from displacements in r²SCAN-L, for the relaxed crystal."], "in_general": "The harmonic frequencies at the zone centre of the primitive cell are calculated in the ground state's own method and magnetic order, for a metal or an insulator. They leave out the longitudinal shift, anharmonicity and the rest of the zone, so they can't show that a crystal is stable. Against 15 or more crystals' measurements, r²SCAN's and HSE06's highest frequency was typically 2 or 3% off, more if soft. Our DFT code gives the force constants, or VASP the forces on displaced atoms, from which our own scripts take them. The scripts impose the crystal's symmetry and the acoustic sum rule, and find the modes."}, "notes": ["VASP calculated the vibrations at Γ from displacements in r²SCAN-L, for the relaxed crystal."], "structure": {"cell": {"a": 3.863, "c": 17.937}, "sites": [["Cd", "3a", 0, 0, 0], ["Cl", "6c", 0, 0, 0.2535]], "relaxed_in": "r²SCAN-L", "starting_structure": "a measured one from the Crystallography Open Database"}, "values": {"lowest_optical_vibration_at_Γ_in_cm⁻¹": 128, "highest_vibration_at_Γ_without_the_longitudinal_shift_in_cm⁻¹": 220}, "notes_on_the_results": {"notes": ["Optical vibrations at Γ in cm⁻¹, each with the element that has the largest share of its kinetic energy: 128 (×2, 100% Cl), 151 (×2, 61% Cl), 204 (61% Cl), 220 (100% Cl). In a polar crystal these are the transverse frequencies.", "Each element's frequency in cm⁻¹, if one of its atoms moved in every primitive cell, all in step, with the other atoms held, as a root mean square over sites and directions: Cd 106 and Cl 150. That leaves out the forces between an atom and its own copies, the nearest 3.9 Å away, so an atom that moved alone could be far faster. The root mean square of all the frequencies at Γ, with the three acoustic ones as zero, is 137 cm⁻¹."]}, "run_times": {"this_calculation": ["VASP, r²SCAN-L forces in one displaced cell for Γ phonons, 3 runs (3 atoms, 108 k-points): 33 to 47 s each on 16 vCPUs, summing to 2.0 min."]}}